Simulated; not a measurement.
{"film": "amorphous In–Ga oxide (In:Ga = 3:1)", "defect": "one H in an oxygen vacancy", "method": "Plane-wave PAW DFT in VASP 6.6.1, with the potentials In_d, Ga_d_GW, Zn, O and H, at 450 eV, in a periodic amorphous cell of about 72 metal atoms, made self-consistent at the one k-point (¼, ¼, ¼). Each run begins with a rough one in PBEsol, which in a charged cell gives a BRMIX warning, as it starts from neutral atoms. Every run is a single point at a structure that r²SCAN relaxed in our DFT code, in a cell that a learned potential had quenched. A defect's structure is a minimum from a search about one site. It needn't be the lowest there, nor its charge the stable one. The cell has one defect for about 100 O, and a uniform background cancels any charge. Its O are matched to the perfect film's by the least movement, which also names any vacant site, and a distance from the defect is from the nearest of that site and its H. r²SCAN and LAK are meta-GGAs, and HSE06 is a screened hybrid. A quadrupole coupling, as NMR sees it, is C_Q = eQV_zz/h, where V_zz is the largest principal value in size of the electric field gradient at the nucleus, with the atoms at rest and no spin. η is that tensor's asymmetry, from 0 to 1, and near 1 the sign of C_Q means little. Q is 2.85783 for ²H, −25.58 for ¹⁷O, 772 for ¹¹⁵In, 107 for ⁷¹Ga and 122 for ⁶⁷Zn, in mb (Pyykkö, Mol. Phys. 116, 1328, 2018), the last good to 8%. The cores are frozen, so their polarisation is left out. The atoms described are any H, any hydroxyl's O, the nearest metal to any H on metal and, where electrons are trapped, the nearby metal or pair of metals whose spheres gain most s electrons in r²SCAN. Beside an H, those must also match the metals that hold the electrons in our DFT code. If that leaves no O or no metal, the most changed one is added, which is that within 4 Å whose 1s level the defect moves most, up or down. In, Ga and Zn count as bonded to O within 2.65, 2.35 and 2.5 Å, and to H within 2.45, 2.2 and 2.25, and H to O within 1.3.", "film's_making": "The film is modelled by 8 cubic, periodic and stoichiometric cells of 180 atoms, with no surface and no hydrogen of their own. A learned potential cooled each from a melt, at 10 K/ps from 1,900 to 700 K, at no pressure. r²SCAN relaxed the cells to zero pressure, though a cube keeps a shear stress of about 1 GPa, and aged them: it put a vacancy (neutral, and +2) or a proton at each O, or a hydride beside each metal atom, relaxed, undid that and relaxed again, and kept any form that was over 0.04 eV lower with no O–O or metal–metal bond. A wider search can still find lower ones. A sputtered or ALD film isn't made so, and its structure may differ.", "known_errors": "Against PySCF's r²SCAN with all electrons in 11 small molecules, the gradients at In, Ga and Zn were on average 10 to 12% too small with the usual potentials, and 2 to 4% with semicore ones, which free the next s and p shells. With either they were about 4% too small at O, and 3% too large at H. In four cells of amorphous InGaZnO₄, semicore potentials raised In's by 10%, Ga's by 9% and Zn's by 4%. No value here is corrected for that. In five defects' cells with the usual potentials, a cutoff of 600 eV or four k-points moved an element's in r²SCAN by under 1% on average. No larger cell was tried, and no second code has repeated a film.", "lab_check": "Against seven measured couplings of Zn, Ga and O in crystalline oxides and hydroxides, r²SCAN's median miss was 20%, which misses our bar of 15%, LAK's 20% and HSE06's 18%. r²SCAN's were 20 to 26% too small at three Ga, 43% at the one Zn, and up to 17% too large at three O. With semicore potentials, which we tried afterwards, its median miss was 18%. We found none at In or H, or in a film.", "series": "Quadrupole couplings: single H atoms in oxygen vacancies in amorphous In–Ga oxide (In:Ga = 3:1)", "cell": {"name": "cell 7, site 149", "atoms_with_no_defect": "In54 Ga18 O108", "side_Å": 13.26, "film's_density_g/cm³": 6.51}, "charge": "−1", "hydrogen_is": "H on metal", "metals_about_the_vacant_site_in_the_perfect_film": "In2Ga2", "atoms_within_4_Å_of_the_defect_or_described_below,_by_their_numbers_in_this_cell,_xyz_in_Å": "the vacant site: 0.31 0.10 -0.15; H 179: 0.00 0.00 0.00; Ga 67: -0.67 -1.41 0.04; In 0: 0.24 1.70 1.52; O 85: 1.36 1.09 -2.13; In 43: -0.79 1.57 -1.95; O 127: -0.27 2.64 -0.24; O 88: -1.95 0.85 1.65; O 140: 2.51 -1.22 0.85; O 90: 0.19 -2.59 -1.02; O 115: -2.51 -1.44 -0.27; O 96: 0.54 0.15 2.91; O 118: -0.95 -2.27 1.67; O 100: -1.61 -0.14 -2.80; O 148: 2.28 2.27 1.53; Ga 62: 2.66 2.24 -1.45; Ga 71: 2.18 -0.81 2.61; In 38: -1.51 -0.74 3.05; O 159: 2.84 -1.55 -1.97; Ga 65: -3.30 1.47 0.51; O 102: -2.86 1.98 -1.23; Ga 63: -2.84 -1.36 -2.08; In 23: 2.15 -3.20 -0.46; In 3: 2.07 -0.13 -3.63; In 17: 4.14 -0.72 -0.44", "about_this_form": ["This form is a minimum in r²SCAN, but not in HSE06. Relaxing it in HSE06 in our DFT code led to another structure, with a move of 0.7 Å and a formation energy about 0.2 eV lower. All values here, HSE06's included, are at r²SCAN's structure.", "In r²SCAN this form's highest filled level lies over the conduction edge or within 0.3 eV of it, so in a larger cell the band may take its electrons.", "Its H is bonded as at charge +1, and metals nearby trap the two further electrons. Except in Ga-rich films with no In, such forms nearly always lie over their site's form at +1 in HSE06, even with the Fermi level at the conduction edge.", "The film doesn't go back once this defect is undone, so its changes include a lasting rearrangement."], "nuclei": [{"nucleus": "²H of atom 179", "is": "an H on metal", "neighbours_(and_how_many_O_each_metal_has)": "Ga at 1.56 Å (3 O), In at 2.30 Å (5 O); nearest O at 2.67 and 2.69 Å", "C_Q_MHz": {"r²SCAN": 0.08, "LAK": 0.084, "HSE06": 0.081}, "η": {"r²SCAN": 0.16, "LAK": 0.16, "HSE06": 0.16}}, {"nucleus": "¹⁷O of atom 85", "is": "the most changed O within 4 Å", "neighbours_(and_how_many_O_each_metal_has)": "Ga at 1.86 Å (3 O), In at 2.06 Å (5 O), In at 2.21 Å (5 O)", "from_the_defect_Å": 2.45, "in_the_perfect_film": "Ga at 1.86 Å (5 O), In at 2.02 Å (4 O), In at 2.20 Å (6 O)", "moved_from_there_Å": 0.34, "in_the_perfect_film_in_r²SCAN": {"C_Q_MHz": 5.47, "η": 0.39}, "C_Q_MHz": {"r²SCAN": 6.15, "LAK": 5.73, "HSE06": 6.35}, "η": {"r²SCAN": 0.29, "LAK": 0.29, "HSE06": 0.25}}, {"nucleus": "⁷¹Ga of atom 67", "is": "the nearest metal to an H on metal", "neighbours": "O at 1.81, 1.87 and 1.87 Å; H at 1.56 Å; nearest metal Ga at 3.04 Å", "from_the_defect_Å": 1.56, "in_the_perfect_film": "O at 1.81, 1.84, 1.85 and 1.86 Å; nearest metal Ga at 3.05 Å", "moved_from_there_Å": 0.06, "in_the_perfect_film_in_r²SCAN": {"C_Q_MHz": 12.1, "η": 0.73}, "C_Q_MHz": {"r²SCAN": 20.1, "LAK": 20.0, "HSE06": 20.6}, "η": {"r²SCAN": 0.7, "LAK": 0.69, "HSE06": 0.68}}, {"nucleus": "⁷¹Ga of atom 62", "is": "a metal with a share of the trapped electrons", "neighbours": "O at 1.86, 1.91 and 2.00 Å; nearest metal In at 2.85 Å", "from_the_defect_Å": 3.43, "in_the_perfect_film": "O at 1.86, 1.98, 1.98, 1.98 and 2.03 Å; nearest metal In at 2.83 Å", "moved_from_there_Å": 2.31, "s_electrons_gained_in_r²SCAN": 0.18, "in_the_perfect_film_in_r²SCAN": {"C_Q_MHz": 24.1, "η": 0.56}, "C_Q_MHz": {"r²SCAN": 15.6, "LAK": 16.3, "HSE06": 16.4}, "η": {"r²SCAN": 0.91, "LAK": 0.98, "HSE06": 0.95}}], "other_atoms_within_4_Å": {"columns": "the atom (and its neighbours), its distance from the defect in Å, C_Q in MHz in the perfect film in r²SCAN, the same here in r²SCAN, LAK and HSE06, and η here in r²SCAN", "rows": ["In 0 (5 O and 1 H, was 6 O) 2.30 -180 -217 -218 -228 0.87", "In 43 (5 O, was 6 O) 2.57 -230 213 210 223 0.97", "O 127 (In3) 2.61 3.63 4.60 4.32 4.87 0.34", "O 88 (In3Ga) 2.69 -4.02 -4.24 -4.07 -4.34 0.33", "O 140 (In2Ga, was InGa2) 2.75 -5.17 5.64 5.33 5.83 0.86", "O 90 (In2Ga) 2.80 4.96 5.08 4.70 5.31 0.03", "O 115 (InGa2) 2.91 3.79 3.80 3.54 4.02 0.30", "O 96 (In3Ga) 2.97 -3.22 -2.99 -2.92 -3.05 0.99", "O 118 (In3Ga) 2.98 -3.12 -3.22 -3.07 -3.34 0.83", "O 100 (In2Ga) 3.23 6.45 6.39 5.91 6.66 0.50", "O 148 (In3) 3.38 4.87 4.49 4.12 4.81 0.09", "Ga 71 (4 O) 3.46 -9.5 -12.3 -12.4 -12.9 0.54", "In 38 (6 O) 3.48 -79 68 68 72 0.89", "O 159 (In3Ga, was In2Ga2) 3.52 -2.63 -3.48 -3.32 -3.62 0.35", "Ga 65 (4 O) 3.65 23.6 21.8 22.0 22.8 0.48", "O 102 (In2Ga) 3.69 5.36 5.46 5.10 5.70 0.18", "Ga 63 (4 O) 3.77 -11.8 -10.7 -10.7 -11.2 0.74", "In 23 (7 O, was 6 O) 3.79 206 -301 -300 -317 0.31", "In 3 (5 O, was 4 O) 3.90 164 -147 -148 -159 0.28", "In 17 (5 O, was 6 O) 3.92 208 290 285 305 0.31"]}, "run_times": ["r²SCAN ground state, with core levels and field gradients, in VASP, 2 runs (180 atoms): 631 to 654 s each on 16 vCPUs (Intel Xeon).", "LAK ground state, with core levels and field gradients, in VASP (180 atoms): 795 s on 16 vCPUs (Intel Xeon).", "HSE06 ground state, with core levels and field gradients, in VASP (180 atoms): 3,658 s on 16 vCPUs (AMD EPYC)."]}